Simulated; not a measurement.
{"formula": "Ba2CoZn4", "space_group": "I4/mmm", "property": "Bader charges", "method": {"name": "r²SCAN, with Bader's analysis of the density", "program": "our DFT code", "known_error": "In our tests on over 100 crystals, our DFT code's and VASP's mean charges of an element differed by 0.01 e in the median, and by about 0.3 e at most, in perchlorates, where our DFT code's match a calculation with all the electrons."}, "notes": ["Sites are numbered by element in the order of the structure's list, and are given only where an element's atoms differ by 0.05 e or more.", "A Bader charge is not an oxidation state: in a salt it's usually smaller, and in an alloy it also counts how the atoms share the space.", "Our own script averages the atoms' charges, and gives any maximum of the density on a bond between two like atoms of a non-metal or metalloid to those atoms.", "Electrons between the atoms, as in an electride, count as an atom's unless the density has a maximum there.", "The remaining notes are on the crystal's structure and ground state.", "r²SCAN puts the magnetic metals Cr, Fe and Co too low in energy beside many of their compounds, so one that has been made can seem unstable, most of all where that element is among its competing phases.", "r²SCAN can give a metal moments that are too large, or that the real one lacks, and can choose the wrong order."], "values": {"mean_charges_e": {"Ba": 1.21, "Co": -0.6, "Zn": -0.46}, "charges_of_unlike_sites_e": {"Zn1": -0.22, "Zn2": -0.69}, "mean_basin_volumes_Å3": {"Ba": 31.5, "Co": 16.6, "Zn": 27.9}}, "structure": {"cell": {"a": 4.759, "c": 16.882}, "sites": [["Ba", "4e", 0, 0, 0.3535], ["Co", "2a", 0, 0, 0], ["Zn", "4c", 0, 0.5, 0], ["Zn", "4e", 0, 0, 0.1337]], "relaxed_in": "r²SCAN", "starting_structure": "a calculated one from the Alexandria database"}, "ground_state": {"method": "r²SCAN", "program": "our DFT code", "energy_above_hull_meV_per_atom": 135, "magnetic_order": "antiferromagnetic"}, "run_times": {"this_property": ["Our DFT code, r²SCAN single point with Bader charges (14 atoms, 270 k-points, spin-polarised): 60 s on 16 vCPUs (AMD EPYC)."]}}